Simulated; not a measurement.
{"formula": "Mg5SeS4", "space_group": "I4/mmm", "property": "pair of antisites", "of": {"defect": "S and Se on each other's sites", "charge": 0}, "method": {"name": "r²SCAN supercell, relaxed in a fixed cell", "program": "dft", "known_error": "It wasn't checked against measurement; in our tests larger cells changed it by up to 0.52 eV, and may change it by more where the two atoms aren't neighbours or leave their sites."}, "notes": ["Two nearby atoms of unlike elements, from among S and Se, were exchanged in a supercell of 90 atoms that repeats every 11.2 Å, and all atoms were relaxed in the fixed cell.", "Only the neutral defect was calculated, though in a crystal with a gap a charged one may cost less.", "An element's sites are numbered in the order in which the structure lists them.", "The remaining notes are on the crystal's structure and ground state.", "The gap in r²SCAN is typically 20 to 30% too narrow, by our tests."], "values": {"energy_to_exchange_two_nearby_atoms_eV": -0.08}, "structure": {"cell": {"a": 3.722, "c": 26.274}, "sites": [["Mg", "2a", 0, 0, 0], ["Mg", "4e", 0, 0, 0.2003], ["Mg", "4e", 0, 0, 0.3964], ["Se", "2b", 0, 0, 0.5], ["S", "4e", 0, 0, 0.1018], ["S", "4e", 0, 0, 0.2989]], "relaxed_in": "r²SCAN", "starting_structure": "a calculated one from the Alexandria database"}, "ground_state": {"method": "r²SCAN", "program": "dft", "energy_above_hull_meV_per_atom": 13, "magnetic_order": "none"}, "notes_on_the_results": {"notes": ["The cheapest pair is S1–Se (3.75 Å), whose exchange takes −0.08 eV. Since that is below zero, the crystal is lower with some atoms exchanged than in this order.", "The mean distance to the atoms that were nearest to each site goes from 2.63 to 2.69 Å with Se on S1's site (6 Mg) and from 2.66 to 2.60 Å with S on Se's site (6 Mg).", "The crystal's gap in r²SCAN is 3.22 eV, and the swap leaves no level deep in it, and no free electrons or holes.", "A learned potential (PET-OMat) gave DFT its first guesses, and found no other low minimum by pushing the atoms around this pair, leaving aside any in which it goes back. Also relaxed: S2–Se (5.28 Å), 0.04 eV higher. The relaxation kept any symmetry that the pair has, which may be all that stops its atoms from going back."]}, "run_times": {"this_property": ["The learned potential PET-OMat, relaxations of a supercell with an antisite pair (90 atoms, 2 defect positions): 39 s on 16 vCPUs (AMD EPYC).", "r²SCAN relaxation in a fixed cell, 3 runs (90 atoms, 9 k-points): from 33 s to 42 s (both of those: 4 steps) on 16 vCPUs (AMD EPYC), summing to 1.8 min.", "r²SCAN single point, 6 runs (90 atoms, 9 k-points): from 23 s to 68 s (spin-polarised) on 16 vCPUs (AMD EPYC), summing to 4.3 min.", "r²SCAN single point (10 atoms, 81 k-points): 6 s on 4 vCPUs (AMD EPYC).", "Together these used 1.8 vCPU-hours.", "Its runs, timed or not, include those on the perfect crystal."]}}